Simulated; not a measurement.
{"formula": "CsVO2(SeO3)", "space_group": "P2_1", "property": "orbital make-up of the electronic states", "method": {"name": "r²SCAN, with Löwdin's projections of the states", "program": "our DFT code", "known_error": "In our tests on 61 crystals, our DFT code and VASP agreed within 0.05 eV on a centre and 1 point on a share nine times in ten, but another choice of orbitals often changes a share by 10 to 60% of itself, and typically moves a centre by 0.1 eV, or by 0.3 for an early metal's d and 0.7 for a metal's p."}, "notes": ["Our DFT code projects the states on free atoms' orbitals, made orthogonal by Löwdin's method, and our own script averages over energy, so counts and shares are approximate.", "A shell's centre is the mean energy of the middle 80% of its filled states, over all its element's atoms, and its marks are the means around their 10% and 90% points. Its count includes its share of the bonds, so a formally empty shell has one too.", "What a shell has below the lowest energy that is counted, as in the 2s bands of N, O and F, is left out, so its count can be short.", "Energies are from the valence-band top, and states are counted down to −12 eV, or −17 for Cs 5p. A shell may have gaps between its marks, so its centre is a mean and needn't be a level. Weight in a distant band can pull a mark far out, and the centre too.", "The shares of the highest filled and the lowest empty state are means over any states that are degenerate with them. Those within 0.3 eV can differ, since a flatter band nearby can outweigh that state.", "The rest of the states lies in shells that aren't named, such as most elements' outer s, or in no orbital, as between the atoms. Most metals' empty p shells aren't projected on, so their neighbours' counts and shares take in part of that weight.", "The empty d shell of Cs isn't projected on, so the other atoms' shares take in part of that weight.", "These states are calculated without spin–orbit coupling, which would split Cs 5p and Se 4p.", "The remaining notes are on the crystal's structure and ground state.", "In a chromate or an alkali metal's vanadate, the gap in r²SCAN can be too wide, as four were by 15 to 23% in our tests."], "values": {"filled_shells": {"Cs 5p": {"electrons_per_atom": 6.0, "centre_eV": -5.55, "lower_mark_eV": -5.8, "upper_mark_eV": -4.6}, "V 3d": {"electrons_per_atom": 3.0, "centre_eV": -2.58, "lower_mark_eV": -4.7, "upper_mark_eV": -1.1}, "Se 4p": {"electrons_per_atom": 2.1, "centre_eV": -4.51, "lower_mark_eV": -5.9, "upper_mark_eV": -0.7}, "O 2p": {"electrons_per_atom": 4.8, "centre_eV": -2.0, "lower_mark_eV": -5.2, "upper_mark_eV": -0.3}}, "shares_within_0.3_eV_of_the_valence_band_top_percent": {"O 2p": 86, "Se 4p": 6, "V 3d": 2, "the rest": 7}, "shares_within_0.3_eV_of_the_conduction_band_bottom_percent": {"V 3d": 68, "O 2p": 21, "Se 4p": 7, "the rest": 4}, "shares_of_the_highest_filled_state_percent": {"O 2p": 71, "Se 4p": 14, "V 3d": 1, "the rest": 13}, "shares_of_the_lowest_empty_state_percent": {"V 3d": 68, "O 2p": 18, "Se 4p": 9, "the rest": 4}}, "structure": {"cell": {"a": 7.916, "b": 7.909, "c": 9.495, "beta": 92.67}, "sites": [["Cs", "2a", 0.0924, 0, 0.1338], ["Cs", "2a", 0.3779, 0.2345, 0.6089], ["V", "2a", 0.0802, 0.5425, 0.2691], ["V", "2a", 0.4291, 0.6758, 0.7643], ["Se", "2a", 0.1191, 0.7435, 0.5533], ["Se", "2a", 0.3823, 0.4643, 0.0715], ["O", "2a", 0.0043, 0.1035, 0.5428], ["O", "2a", 0.0282, 0.3092, 0.334], ["O", "2a", 0.0668, 0.1341, 0.8275], ["O", "2a", 0.1872, 0.4048, 0.1267], ["O", "2a", 0.2233, 0.5982, 0.6616], ["O", "2a", 0.2422, 0.6715, 0.2896], ["O", "2a", 0.3301, 0.5034, 0.9002], ["O", "2a", 0.4189, 0.8626, 0.6876], ["O", "2a", 0.4224, 0.0715, 0.3083], ["O", "2a", 0.4727, 0.2658, 0.0587]], "relaxed_in": "r²SCAN", "starting_structure": "a calculated one from the Materials Project"}, "ground_state": {"method": "r²SCAN", "program": "our DFT code", "energy_above_hull_meV_per_atom": 0, "magnetic_order": "none"}, "notes_on_the_results": {"notes": ["The highest energy at which Cs 5p holds most of the states is −5.39 eV, with no empty range between that and the next filled states."]}, "run_times": {"this_property": ["Our DFT code, r²SCAN single point with density of states (32 atoms, 48 k-points, 294-point k-mesh for the density of states): 2.5 min on 16 vCPUs (AMD EPYC)."]}}